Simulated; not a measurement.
{"formula": "RbGeH", "space_group": "P2_1/m", "property": "Bader charges", "method": {"name": "r²SCAN+rVV10, with Bader's analysis of the density", "program": "our DFT code", "known_error": "In our tests on over 100 crystals, our DFT code's and VASP's mean charges of an element differed by 0.01 e in the median, and by about 0.3 e at most, in perchlorates, where our DFT code's match a calculation with all the electrons."}, "notes": ["A Bader charge is not an oxidation state: in a salt it's usually smaller, and in an alloy it also counts how the atoms share the space.", "Our own script averages the atoms' charges, and gives any maximum of the density on a bond between two like atoms of a non-metal or metalloid to those atoms."], "caution": "The crystal's structure or ground state is in some doubt; see the notes after the results.", "structure": {"cell": {"a": 5.319, "b": 4.159, "c": 7.114, "beta": 110.43}, "sites": [["Rb", "2e", 0.1665, 0.25, 0.3012], ["Ge", "2e", 0.4235, 0.25, 0.8817], ["H", "2e", 0.1328, 0.25, 0.9024]], "relaxed_in": "r²SCAN+rVV10", "starting_structure": "a calculated one from the Open Quantum Materials Database"}, "values": {"mean_charges_e": {"Rb": 0.74, "Ge": -0.26, "H": -0.48}, "mean_basin_volumes_Å3": {"Rb": 30.6, "Ge": 33.5, "H": 9.7}}, "ground_state": {"method": "r²SCAN+rVV10", "program": "our DFT code", "energy_above_hull_meV_per_atom": 4, "magnetic_order": "none"}, "notes_on_the_results": {"notes": ["The remaining notes are on the crystal's structure and ground state.", "At its size, the gap in r²SCAN+rVV10 is typically 20 to 40% too narrow, by our tests, and can be under half the real one."]}, "run_times": {"this_property": ["Our DFT code, r²SCAN+rVV10 single point with Bader charges (6 atoms, 270 k-points): 19 s on 4 vCPUs (Intel Xeon)."]}}